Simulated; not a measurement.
{"formula": "InAs", "space_group": "F-43m", "property": "a dopant's or impurity's charge states, levels and formation energy", "of": {"defect": "interstitial Ti"}, "series": ["Guests between the atoms in InAs (F-43m)", "Ti between the atoms in different crystals"], "results": {"r²SCAN+rVV10": {"method": {"name": "r²SCAN+rVV10 supercell at one k-point, searched from several starting structures in PBEsol, corrected for its size, and set against HSE06's band edges, with the energies of the states that are stable or nearly so from a larger supercell of 128 atoms at four k-points", "program": "VASP 6.6.1 for the supercells and the alignment of the band edges, and our DFT code for the host's permittivities, gap in HSE06 and competing phases, with our own scripts for the search, the relaxations and the size correction", "known_error": "As it's run here, against 10 measured levels of interstitials (all in Si or Ge), this method was 0.08 eV off on average, or 7% of the gap (18% at worst), where guessing mid-gap is 27% off. Any that it didn't find in the gap (2) count as at its edge. That passed our mark. For impurities of all sorts it missed our pass mark in Ge, since it lacked over a fifth of the levels and it often mistook the change from one guest to another: 29 levels were 24% of the gap off on average, and mostly too high. The tests of the method as it's run here weren't blind: the calculation, and our rules for which values count, were refined after results on those cases had been seen, though nothing was fitted to them. Formation energies were checked only for 8 interstitial 3d metals in Si, and were 0.43 eV (16%) from measured ones on average, and mostly too low.", "formation_energies": "They are VASP's, all lowered by 0.08 eV, which is our DFT code's difference from it on single points at a charge of +3, each with its own elements. That is because VASP's PAW files here are lighter."}, "values": {"host_band_gap_in_HSE06_eV": 0.43, "stable_charges": [3, 2, 1], "further_charges_may_be_stable": true, "transition_levels": [{"charges": "+3/+2", "above_valence_band_eV": 0.33, "below_conduction_band_eV": 0.1}, {"charges": "+2/+1", "above_valence_band_eV": null, "below_conduction_band_eV": null}], "formation_energy_with_fermi_level_at_valence_band_top_eV": {"+3": 1.15, "+2": 1.48, "+1": null}, "formation_energy_with_fermi_level_in_mid_gap_eV": 1.79, "growth_for_these_energies": {"favours_the_defect": "most", "chemical_potentials_from_elements_at_0_K_eV": {"Ti": -1.46}, "in_equilibrium_with": ["elemental In", "solid TiAs from the Materials Project"]}, "unpaired_electrons": {"+3": 1, "+2": 2}}, "bader_charges": {"method": "Bader's partition of r²SCAN+rVV10's density in our DFT code, on VASP's structures and spins, in units of e. They are usually much smaller than formal charges.", "by_the_cell's_charge": {"+3": {"guest": 1.39, "nearest_neighbours": [{"element": "As", "count": 4, "mean_charge": -0.96, "in_the_perfect_crystal": -0.84}]}, "+2": {"guest": 1.25, "nearest_neighbours": [{"element": "As", "count": 4, "mean_charge": -0.97, "in_the_perfect_crystal": -0.84}]}}}, "second_code": {"method": "Our DFT code repeated the stable states in r²SCAN+rVV10 as single points on VASP's structures and spins, with its own PAW files and its own energies of the elements. It then searched each for a lower electronic state, with the spin free and the atoms held. The structures, the band edges, any change in a larger supercell and any hydrogen-like estimate are taken from the first calculation, so those aren't checked.", "levels_above_valence_band": {"(+3/+2)": {"VASP_eV": 0.33, "dft_eV": 0.33, "difference_as_percent_of_the_gap": 0.9}}, "formation_energy_from_the_elements_in_mid_gap": {"VASP_eV": 0.41, "dft_eV": 0.33, "difference_as_percent": -19.6}, "search_by_charge": {"+3": "It found no state more than 0.05 eV lower.", "+2": "It found no state more than 0.05 eV lower."}}}, "HSE06": {"method": {"name": "HSE06 supercell at one k-point, with the atoms relaxed from where r²SCAN+rVV10 left them after a search in PBEsol, and corrected for its size, with r²SCAN+rVV10's changes of energy in a larger supercell of 128 atoms at four k-points", "program": "Our DFT code, after the semilocal runs in VASP 6.6.1, with our own scripts for the search, the relaxations and the size correction", "known_error": "As it's run here, against 9 measured levels of interstitials (all in Si or Ge), this method was 0.13 eV off on average, or 12% of the gap (28% at worst), where guessing mid-gap is 26% off. Any that it didn't find in the gap (2) count as at its edge. That missed our pass mark, since it lacked over a fifth of the levels. It gave no value for 1 more. For impurities of all sorts it missed our pass mark in Ge, since it lacked over a fifth of the levels and it often mistook the change from one guest to another: 30 levels were 24% of the gap off on average, and mostly too high. The tests of the method as it's run here weren't blind: the calculation, and our rules for which values count, were refined after results on those cases had been seen, though nothing was fitted to them."}, "values": {"host_band_gap_eV": 0.43, "stable_charges": null, "transition_levels": [{"charges": "+3/+2", "above_valence_band_eV": 0.23, "below_conduction_band_eV": 0.2}, {"charges": "+2/+1", "above_valence_band_eV": null, "below_conduction_band_eV": null}, {"charges": "+1/0", "above_valence_band_eV": null, "below_conduction_band_eV": null}], "capture_of_a_carrier": {"check_of_the_relaxation_energy": {"method": "r²SCAN+rVV10 in VASP, on its own structures, corrected for each cell's size", "in_the_first_supercell_at_one_k_point_eV": 0.24, "in_128_atoms_with_four_k_points_eV": 0.15, "note": "If the defect's level is nearly degenerate, those four can hide a real Jahn–Teller distortion, and that cell's value may itself be too low."}, "doubt": "In r²SCAN+rVV10 a larger supercell with four k-points makes the relaxation energy 38% lower. If the defect's level is nearly degenerate, those four can hide a real Jahn–Teller distortion, and that cell's value may itself be too low. Neither cell's value is known to be right. This capture's own is the first cell's, so it and the distance, Huang–Rhys factor, barrier and emission that go with it can't be trusted. The zero-phonon line doesn't depend on it.", "charge_before": 2, "captures": "hole", "zero_phonon_line_eV": 0.23, "relaxation_energy_eV": 0.28, "mean_phonon_energy_meV": 23, "huang_rhys_factor": null, "classical_barrier_to_nonradiative_capture_eV": null, "emission_peak_if_radiative_eV": null, "emission_width_at_300_K_eV": null}}}, "DD-RSH-CAM": {"method": {"name": "DD-RSH-CAM supercell at one k-point, with the atoms relaxed from where r²SCAN+rVV10 left them after a search in PBEsol, and corrected for its size, with r²SCAN+rVV10's changes of energy in a larger supercell of 128 atoms at four k-points", "program": "Our DFT code, after the semilocal runs in VASP 6.6.1, with our own scripts for the search, the relaxations and the size correction", "known_error": "As it's run here, against 9 measured levels of interstitials (all in Si or Ge), this method was 0.23 eV off on average, or 20% of the gap (54% at worst), and mostly too high, where guessing mid-gap is 26% off. Any that it didn't find in the gap (2) count as at its edge. That missed our pass mark, since it lacked over a fifth of the levels. It gave no value for 1 more. For impurities of all sorts it missed our pass mark in Ge, since it lacked over a fifth of the levels and it often mistook the change from one guest to another: 30 levels were 23% of the gap off on average, and mostly too high. The tests of the method as it's run here weren't blind: the calculation, and our rules for which values count, were refined after results on those cases had been seen, though nothing was fitted to them."}, "values": {"host_band_gap_eV": 0.53, "stable_charges": null, "transition_levels": [{"charges": "+3/+2", "above_valence_band_eV": 0.11, "below_conduction_band_eV": 0.43}, {"charges": "+2/+1", "above_valence_band_eV": null, "below_conduction_band_eV": null}, {"charges": "+1/0", "above_valence_band_eV": null, "below_conduction_band_eV": null}]}}}, "agreement": "This defect has no settled list of stable charges in HSE06 or DD-RSH-CAM, so the functionals aren't compared on those, or on whether it has donor or acceptor levels. The one level that can be compared is (+3/+2): r²SCAN+rVV10, HSE06 and DD-RSH-CAM put it 77%, 53% and 21% of the way up their gaps, and differ by 56% of the gap. Levels that aren't settled in r²SCAN+rVV10, HSE06 and DD-RSH-CAM are left out of this comparison, and may differ more. These results aren't independent: the hybrids start from r²SCAN+rVV10's structures and spins, or from each other's, and try no other charge, and r²SCAN+rVV10 takes HSE06's band edges.", "formation_energy_from_the_elements_in_mid_gap": {"about": "The guest comes from its element at 0 K, and any atom that it replaces returns to its own, so no compound limits their chemical potentials. The Fermi level is in the middle of HSE06's gap, and each method has its own lowest charge there. The elements have r²SCAN's structures and magnetic orders in each method, but for weak moments and moves worth under 0.05 eV, and any change that r²SCAN found in a larger supercell is added in each. Unless it's noted otherwise, the r²SCAN and rev-vdW-DF2 values are VASP's, shifted by our DFT code's difference from it on single points in r²SCAN. The HSE06 value comes from the same code and supercells as its levels, with no dispersion forces. The rev-vdW-DF2 value comes from single points in VASP on r²SCAN's structures and spins, at each charge within 0.5 eV of the lowest in r²SCAN. HSE06's and rev-vdW-DF2's formation energies haven't been checked against measurements.", "r²SCAN+rVV10": {"program": "VASP, shifted towards our DFT code", "charge": 3, "energy_eV": 0.33}, "HSE06": {"no_value": "It isn't settled in this method."}, "rev-vdW-DF2": {"program": "VASP, shifted towards our DFT code", "charge": 3, "energy_eV": 0.41}, "agreement": {"on_the_sign": "they agree", "spread_eV": 0.08, "spread_as_percent_of_the_mean_size": 22}}, "explaining_quantities": {"about": "These are for the first supercell, and the charges that came out stable, except those whose energy is only an estimate. Each functional relaxes from the last one's structure, and stops once it's predicted to gain under 8 meV more (16 in r²SCAN, after its first step), so distances may be a few hundredths of an Å off its own minimum, or still the last one's. One k-point can split bonds that should be equal, by as much as 6% for a soft centre in a narrow gap, and so a splitting of that size doesn't show a real distortion. A guest's move off its site may be false too. Orbitals are Kohn–Sham ones at the supercell's one k-point, which misses the band edges, and count from that functional's own valence-band top with no correction for the cell's charge, so they aren't transition levels. The nearest atoms needn't all be bonded.", "host_band_edges_on_r²SCAN+rVV10's_structure_with_the_mean_potentials_aligned": {"r²SCAN+rVV10": {"valence_band_top_eV": 0.0, "conduction_band_bottom_eV": 0.13}, "HSE06": {"valence_band_top_eV": -0.16, "conduction_band_bottom_eV": 0.26}}, "host_static_permittivity_in_HSE06_principal_values": [14.7, 14.7, 14.7], "r²SCAN+rVV10": {"moments_and_shares": "within VASP's atomic spheres", "by_charge": {"+3": {"nearest_atoms_Å": {"As": [2.55, 2.56, 2.56, 2.56], "In": [3.19]}, "largest_move_of_a_host_atom_Å": 0.19, "the_cell's_moment_μB": 1, "moment_on_the_guest_μB": 0.79, "highest_filled_orbital": {"eV": 0.18, "percent_on_the_guest": 64}, "lowest_empty_orbital": {"eV": 0.79, "percent_on_the_guest": 64}}, "+2": {"nearest_atoms_Å": {"As": [2.56, 2.57, 2.66, 2.66], "In": [3.17, 3.17, 3.17, 3.17, 3.18]}, "largest_move_of_a_host_atom_Å": 0.19, "the_cell's_moment_μB": 2, "moment_on_the_guest_μB": 1.33, "highest_filled_orbital": {"eV": 0.61, "percent_on_the_guest": 66}, "lowest_empty_orbital": {"eV": 1.32, "percent_on_the_guest": 17}}}}, "HSE06": {"moments_and_shares": "Hirshfeld's and Voronoi's, in our DFT code", "by_charge": {"+3": {"is_settled": false, "nearest_atoms_Å": {"As": [2.56, 2.56, 2.57, 2.58], "In": [3.18]}, "largest_move_of_a_host_atom_Å": 0.18, "the_cell's_moment_μB": 1, "moment_on_the_guest_μB": 0.86, "highest_filled_orbital": {"eV": -0.33, "percent_on_the_guest": 42}, "lowest_empty_orbital": {"eV": 1.27, "percent_on_the_guest": 45}}, "+2": {"is_settled": false, "nearest_atoms_Å": {"As": [2.58, 2.59, 2.67, 2.67], "In": [3.17, 3.17, 3.17, 3.17, 3.17, 3.19]}, "largest_move_of_a_host_atom_Å": 0.18, "the_cell's_moment_μB": 2, "moment_on_the_guest_μB": 1.48, "highest_filled_orbital": {"eV": 0.25, "percent_on_the_guest": 45}, "lowest_empty_orbital": {"eV": 1.76, "percent_on_the_guest": 7}}}}, "DD-RSH-CAM": {"moments_and_shares": "Hirshfeld's and Voronoi's, in our DFT code", "by_charge": {"+3": {"is_settled": false, "nearest_atoms_Å": {"As": [2.56, 2.57, 2.58, 2.6], "In": [3.18, 3.2, 3.21]}, "largest_move_of_a_host_atom_Å": 0.18, "the_cell's_moment_μB": 1, "moment_on_the_guest_μB": 0.92, "highest_filled_orbital": {"eV": -0.32, "percent_on_the_guest": 2}, "lowest_empty_orbital": {"eV": 1.36, "percent_on_the_guest": 43}}, "+2": {"is_settled": false, "nearest_atoms_Å": {"As": [2.6, 2.6, 2.68, 2.68], "In": [3.17, 3.17, 3.17, 3.17, 3.17, 3.19]}, "largest_move_of_a_host_atom_Å": 0.18, "the_cell's_moment_μB": 2, "moment_on_the_guest_μB": 1.55, "highest_filled_orbital": {"eV": -0.05, "percent_on_the_guest": 37}, "lowest_empty_orbital": {"eV": 1.87, "percent_on_the_guest": 5}}}}}, "structure": {"host": {"relaxed_in": "r²SCAN+rVV10", "relaxed_by": "our DFT code", "cell": {"a": 6.082}, "sites": [["In", "4a", 0, 0, 0], ["As", "4c", 0.25, 0.25, 0.25]], "starting_structure": "a measured one from the Crystallography Open Database"}, "defect_in_r²SCAN+rVV10": {"supercell_vectors_Å": [[9.123, 0.0, -9.123], [0.0, 9.123, -9.123], [9.123, 9.123, 0.0]], "the_16_nearest_atoms_from_the_guest_by_charge_Å": {"+3": [["As", 1.45, -1.52, 1.45], ["As", -1.46, -1.5, -1.46], ["As", -1.51, 1.45, 1.48], ["As", 1.48, 1.45, -1.5], ["In", 0.0, 3.19, 0.0], ["In", 0.0, 0.01, 3.21], ["In", 3.21, 0.0, 0.0], ["In", -3.22, 0.0, -0.01], ["In", -0.01, 0.0, -3.22], ["In", -0.01, -3.25, 0.0], ["As", 1.55, 4.56, 1.55], ["As", -1.55, 4.56, -1.55], ["As", 4.58, 1.54, 1.56], ["As", 4.58, -1.56, -1.54], ["As", -1.54, -1.56, 4.58], ["As", 1.56, 1.54, 4.59]], "+2": [["As", -1.47, -1.5, -1.47], ["As", 1.48, -1.5, 1.47], ["As", 1.54, 1.53, -1.53], ["As", -1.54, 1.53, 1.53], ["In", 0.0, 3.17, 0.0], ["In", -0.04, 0.04, 3.17], ["In", -3.17, 0.03, 0.03], ["In", 0.04, 0.05, -3.17], ["In", 3.18, 0.04, -0.03], ["In", 0.01, -3.21, 0.0], ["As", 1.55, 1.54, 4.57], ["As", -4.58, 1.55, -1.55], ["As", 1.54, -1.53, -4.58], ["As", -1.54, -1.53, 4.58], ["As", -1.55, 1.55, -4.58], ["As", 4.58, 1.55, 1.55]]}}}, "notes": {"on all the methods": ["Charges from +4 to −4 were calculated, in a supercell of 54 atoms whose images lie 12.9 Å apart. There, at one mean-value k-point, away from Γ, VASP relaxed 62 defect structures with PBEsol, and then, with r²SCAN+rVV10, the best at each charge that the defect held. A relaxation stops, often at its first step in the second functional, once it is predicted to gain under 4 meV more in the first or 8 meV in the second (16 after its first step), and that gain is counted. One that runs out of steps may have up to 50 meV left. The size correction (after Kumagai and Oba) uses a static permittivity of 14.7, from our DFT code's perturbation theory with HSE06. Of the structures in PBEsol, 24 began from random places, at charges of +3 and +2. Where PBEsol left other forms near the best there, the lowest few were relaxed in r²SCAN+rVV10 too. Last, one in PBEsol began from the best structure of a nearby charge. That stage found no clearly lower state that is counted.", "Only its likeliest places and some random ones were calculated, so a lower one may have been missed.", "A guest that takes a host atom's site, and leaves that atom between the others, can count as this defect too, but the search often misses such forms. The values aren't compared with those of the two as separate defects, which may cost less.", "Only the nearest neighbours are listed, so longer bonds may be left out.", "Every value leaves out spin–orbit coupling, which in r²SCAN+rVV10 narrows the host's gap by 0.11 eV (80%).", "The host was relaxed with its symmetry kept. On a coarser k-mesh that both codes took, VASP's gap with the supercell's PAW files differs from our DFT code's in HSE06 by −0.006 eV (−1.5%), and in DD-RSH-CAM by −0.042 eV (−7.8%). The conduction-band bottom is set by our DFT code's gap, so depths below it from VASP's cells would change by as much against VASP's own.", "DD-RSH-CAM's share of exact exchange comes from the electronic permittivity in HSE06, since r²SCAN nearly closes the gap, and wasn't made self-consistent. Fitted to the screening in the random-phase approximation on r²SCAN's bands, its inverse range is 1.17 Å⁻¹.", "Spin–orbit coupling closes the host's gap in r²SCAN, or nearly does, and may invert its bands, so that gap's change may understate how far the edges move.", "The search can still miss a lower structure. In 91 settled defects of a random sample, twelve further random starting structures at each charge that they held lowered the least energy at some Fermi level by over 0.1 eV in 11, in r²SCAN's first supercell. The median of those falls was 0.4 eV (17% of the gap), and the largest 1.9 eV. Counting unstable charges too, 27 of 424 states fell by over 0.1 eV. This record's values include no such further random structures.", "To scale any error here, 0.1 eV is 23% of this crystal's gap in HSE06. The tests and other runs of ours that the methods' notes cite mostly used earlier builds of the programs."], "on r²SCAN+rVV10": ["Aligned by the mean electrostatic potential, HSE06's valence-band top lies 0.16 eV below r²SCAN+rVV10's, and its conduction-band bottom 0.14 eV above r²SCAN+rVV10's, whose gap is 0.13 eV with the supercell's settings. Unless it is said below, a deep level stays put while those edges move, so its depth changes by that edge's shift.", "With r²SCAN+rVV10, VASP also relaxed the states that are stable or nearly so in a larger supercell, of 128 atoms whose images lie 17.2 Å apart, and corrected them likewise. That changed their energies by +0.15 eV at +3 and +0.12 eV at +2. In that cell they and the perfect crystal were last relaxed with four k-points in place of one, which by itself changed their energies by up to 0.09 eV. The results include those changes, while the structures are the first cell's. Any other charge takes the change of the nearest one that was repeated. Counting from the valence-band top, the first cell alone gave (+3/+2) at 0.36 eV; (+2/+1) not settled; (+1/0) not settled. A still larger cell might move the formation energy by up to as much again, either way.", "The level (+2/+1) isn't given: a further electron may well be held like the one before it, but this method can't show how deeply. It isn't known whether the defect can turn negative.", "At a charge of +3, with one unpaired electron and 78% of the atoms' spin on one Ti, it has 4 As at 2.56 Å. At a charge of +2, with two unpaired electrons and 82% of the atoms' spin on one Ti, it has 4 As at 2.56 to 2.66 Å.", "From its element at 0 K, whatever else that would form, it costs 1.46 eV less.", "At a charge of −2 and −4 at least one starting structure didn't settle, or moved atoms too far out for this cell, and is left out. Where Ti has a partly filled d or f shell, its levels are less sure, since r²SCAN misplaces such a shell.", "These further numbers aren't settled. By r²SCAN+rVV10's own states, at +4, +3, +2, +1, 0, −1, −2, −3 and −4, (+2/+1) lies 0.67 eV inside the conduction band, and (+1/0) lies 1.11 eV inside the conduction band.", "Whether a charge more negative than +1 is stable isn't known, since that turns on an energy that this method can't give.", "These numbers aren't settled, and are only for information. With the Fermi level at the valence-band top, the formation energy came out at 1.69 eV at a charge of +4, 1.90 eV or less at +1, 2.32 eV or less at 0, 5.75 eV at −1, 7.47 eV at −2, 9.29 eV at −3 and 11.59 eV at −4. A bound isn't a run's energy, but that of the next charge with a weakly bound carrier added.", "The chemical potentials rest on energies at 0 K in r²SCAN+rVV10, by our DFT code, of the elements, the host and any competing phases, each relaxed within its symmetry and searched for lower magnetic states in small cells. Those phases were picked from lists of known and predicted crystals by earlier calculations and learned potentials' estimates, so one may have been missed. Unmeasured cells that seem to be only the host with a little of the guest weren't counted."], "on HSE06": ["Our DFT code then relaxed the perfect cell and eleven of the defect's structures in HSE06, on the same lattice but without dispersion forces. The perfect cell's atoms hardly moved. The valence-band top is the perfect cell's highest level, moved by HSE06's step from its k-point to the true top, and the gap of 0.4 eV is HSE06's by our DFT code.", "At each structure's end our DFT code searched for a lower electronic state, with the net spin free. The atoms were held in that search, so it can miss a state that is lower only once they have moved. At a charge of +1 the state that counts is that search's, with three unpaired electrons, and lies 0.17 eV below the state with one unpaired electron from which the search began, which is part of its gain on relaxing.", "With r²SCAN+rVV10, VASP also relaxed the states that are stable or nearly so in a larger supercell, of 128 atoms whose images lie 17.2 Å apart, and corrected them likewise. That changed their energies by +0.15 eV at +3 and +0.12 eV at +2. In that cell they and the perfect crystal were last relaxed with four k-points in place of one, which by itself changed their energies by up to 0.09 eV. HSE06 wasn't run in that cell, and its energies at those charges are given the same changes. Any other charge takes the change of the nearest one that was repeated.", "As the Fermi level rises through the gap, the defect's charge seems to go from +3 to +2, then +1, then 0. (+3/+2) lies 0.23 eV above the valence-band top and 0.20 eV below the conduction-band bottom. (+2/+1) isn't settled: at a charge of +1, a further electron may well be held like the one before it, but this method can't show by how much. (+1/0) isn't settled: at a charge of +1, a further electron may well be held like the one before it, but this method can't show by how much. It isn't known whether the defect can turn negative.", "Counting from the valence-band top, the study from r²SCAN+rVV10's energies, in the same gap, has (+3/+2) at 0.33 eV; (+2/+1) not settled; (+1/0) not settled. Not all of that study's levels are settled.", "At a charge of +3, with one unpaired electron and 80% of the atoms' spin on one Ti, it has 4 As at 2.57 Å. At a charge of +2, with two unpaired electrons and 74% of the atoms' spin on one Ti, it has 4 As at 2.58 to 2.67 Å.", "The defect's own relaxation in HSE06 gained 0.02 eV at +4, 0.01 eV at +3, 0.01 eV at +2, 0.21 eV at +1, 0.01 eV at 0, 0.12 eV at −1, 0.04 eV at −2, 0.10 eV at −3 and 0.01 eV at −4.", "At a charge of +2 the defect can capture a hole from the valence-band top, which frees 0.23 eV. The atoms then move, by 2.2 amu^½ Å in mass-weighted distance, and give 0.28 eV to phonons. Of that relaxation, 0.09 eV is the correction for the cell's size, mostly for the ions' polarisation beyond it. The motion and its forces are only those within the cell. By the forces that set off that motion, the phonons' mean energy is 23 meV. Any error in HSE06's gap passes into these energies. This isn't the light of a transition within Ti's own d or f shells, which wasn't calculated. This hybrid's light, as it's calculated here, wasn't checked against measurement. In r²SCAN+rVV10 a larger supercell with four k-points makes the relaxation energy 38% lower. If the defect's level is nearly degenerate, those four can hide a real Jahn–Teller distortion, and that cell's value may itself be too low. Neither cell's value is known to be right. This capture's own is the first cell's, so it and the distance, Huang–Rhys factor, barrier and emission that go with it can't be trusted. The zero-phonon line doesn't depend on it.", "At a charge of −2 and −4 at least one starting structure didn't settle, or moved atoms too far out for this cell, and is left out. Where Ti has a partly filled d or f shell, its levels are less sure, since its starting structures and spins come from semilocal functionals, and a hybrid too can misplace such a shell. That near the valence-band top, and at so high a charge, (+3/+2) may not lie in the gap at all, given the error of the correction for the cell's size.", "These further numbers aren't settled. By HSE06's own states, at +4, +3, +2, +1, 0, −1, −2, −3 and −4, (+2/+1) lies 0.76 eV inside the conduction band, and (+1/0) lies 1.44 eV inside the conduction band."], "on DD-RSH-CAM": ["Our DFT code then relaxed the perfect cell and eleven of the defect's structures in DD-RSH-CAM, on the same lattice but without dispersion forces. The perfect cell's atoms hardly moved. The valence-band top is the perfect cell's highest level, moved by DD-RSH-CAM's step from its k-point to the true top, and the gap of 0.5 eV is DD-RSH-CAM's by our DFT code. DD-RSH-CAM's share of exact exchange falls from 100% at short range to 8% at long range, which is the inverse of the crystal's electronic permittivity, and is half way between at 0.4 Å.", "At each structure's end our DFT code searched for a lower electronic state, with the net spin free. The atoms were held in that search, so it can miss a state that is lower only once they have moved. At a charge of +1 the state that counts is that search's, with three unpaired electrons, and lies 0.08 eV below the state with one unpaired electron from which the search began, which is part of its gain on relaxing. At a charge of 0 it found a state 0.12 eV lower, with a net moment of 0.0 μB, which isn't counted, since a carrier is in a band or a wide orbital there, which gains too much by exchange with itself in so small a cell.", "With r²SCAN+rVV10, VASP also relaxed the states that are stable or nearly so in a larger supercell, of 128 atoms whose images lie 17.2 Å apart, and corrected them likewise. That changed their energies by +0.15 eV at +3 and +0.12 eV at +2. In that cell they and the perfect crystal were last relaxed with four k-points in place of one, which by itself changed their energies by up to 0.09 eV. DD-RSH-CAM wasn't run in that cell, and its energies at those charges are given the same changes. Any other charge takes the change of the nearest one that was repeated.", "As the Fermi level rises through the gap, the defect's charge seems to go from +3 to +2, then +1, then 0. (+3/+2) lies 0.11 eV above the valence-band top and 0.43 eV below the conduction-band bottom. (+2/+1) isn't settled: at a charge of +1, a further electron may well be held like the one before it, but this method can't show by how much. (+1/0) isn't settled: at a charge of +1, a further electron may well be held like the one before it, but this method can't show by how much. It isn't known whether the defect can turn negative.", "Counting from the valence-band top, the study from r²SCAN+rVV10's energies, in HSE06's gap of 0.4 eV, has (+3/+2) at 0.33 eV; (+2/+1) not settled; (+1/0) not settled. That puts (+3/+2) 0.10 eV below HSE06's conduction-band bottom. Not all of that study's levels are settled.", "At a charge of +3, with one unpaired electron and 83% of the atoms' spin on one Ti, it has 4 As at 2.56 to 2.60 Å. At a charge of +2, with two unpaired electrons and 77% of the atoms' spin on one Ti, it has 4 As at 2.60 to 2.68 Å and 2 In at 3.17 Å.", "The defect's own relaxation in DD-RSH-CAM gained 0.02 eV at +4, 0.02 eV at +3, 0.02 eV at +2, 0.18 eV at +1, 0.01 eV at 0, 0.17 eV at −1, 0.02 eV at −2, 0.12 eV at −3 and 0.01 eV at −4.", "At a charge of −2 and −4 at least one starting structure didn't settle, or moved atoms too far out for this cell, and is left out. Where Ti has a partly filled d or f shell, its levels are less sure, since its starting structures and spins come from semilocal functionals, and a hybrid too can misplace such a shell. That near the valence-band top, and at so high a charge, (+3/+2) may not lie in the gap at all, given the error of the correction for the cell's size.", "These further numbers aren't settled. By DD-RSH-CAM's own states, at +4, +3, +2, +1, 0, −1, −2, −3 and −4, (+2/+1) lies 0.81 eV inside the conduction band, and (+1/0) lies 1.54 eV inside the conduction band."]}, "run_times": ["HSE06 single point, with a search for lower states, in our DFT code, 2 runs (54 to 55 atoms): 222 to 1,437 s each on 8 vCPUs (AMD EPYC, Intel Xeon).", "HSE06 relaxation, with a search for lower states, in our DFT code, 13 runs (54 to 55 atoms): 117 to 10,230 s each on 8 vCPUs (AMD EPYC, Intel Xeon).", "HSE06 band edges of the host in our DFT code (2 atoms): 5 s on 16 vCPUs (AMD EPYC).", "DD-RSH-CAM single point, with a search for lower states, in our DFT code (54 atoms): 244 s on 8 vCPUs (AMD EPYC).", "DD-RSH-CAM relaxation, with a search for lower states, in our DFT code, 12 runs (54 to 55 atoms): 112 to 8,731 s each on 8 vCPUs (AMD EPYC, Intel Xeon).", "DD-RSH-CAM band edges of the host in our DFT code (2 atoms): 6 s on 16 vCPUs (AMD EPYC).", "HSE06 single point of a reference in our DFT code (2 atoms): 21 s on 8 vCPUs (AMD EPYC).", "r²SCAN+rVV10 single point, with a search for lower states, in our DFT code, 3 runs (54 to 55 atoms): 44 to 338 s each on 8 vCPUs (AMD EPYC, Intel Xeon).", "r²SCAN+rVV10 single point of a reference in our DFT code (2 atoms): 9 s on 8 vCPUs (AMD EPYC)."]}